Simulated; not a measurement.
{"formula": "Rb4Bi3SbSe8", "space_group": "R-3m", "property": "orbital make-up of the electronic states", "method": {"name": "r²SCAN+rVV10, with Löwdin's projections of the states", "program": "our DFT code", "known_error": "In our tests on 61 crystals, our DFT code and VASP agreed within 0.05 eV on a centre and 1 point on a share nine times in ten, but another choice of orbitals often changes a share by 10 to 60% of itself, and typically moves a centre by 0.1 eV, or by 0.3 for an early metal's d and 0.7 for a metal's p."}, "notes": ["Our DFT code projects the states on free atoms' orbitals, made orthogonal by Löwdin's method, and our own script averages over energy, so counts and shares are approximate.", "A shell's centre is the mean energy of the middle 80% of its filled states, over all its element's atoms, and its marks are the means around their 10% and 90% points. Its count includes its share of the bonds, so a formally empty shell has one too.", "Energies are from the valence-band top, and states are counted down to −17 eV. A shell may have gaps between its marks, so its centre is a mean and needn't be a level. Weight in a distant band can pull a mark far out, and the centre too.", "The shares of the highest filled and the lowest empty state are means over any states that are degenerate with them. Those within 0.3 eV can differ, since a flatter band nearby can outweigh that state.", "The rest of the states lies in shells that aren't named, such as most elements' outer s, or in no orbital, as between the atoms. Most metals' empty p shells aren't projected on, so their neighbours' counts and shares take in part of that weight.", "These states are calculated without spin–orbit coupling, which would split Bi 6p, Rb 4p, Sb 5p and Se 4p.", "The remaining notes are on the crystal's structure and ground state.", "Without spin–orbit coupling, the gap in r²SCAN+rVV10 of a compound of Pb, Bi or Po can be far wider than the real one, as it is in PbTe and Bi₂Te₃.", "With spin–orbit coupling a gap in r²SCAN+rVV10 is usually too narrow, so it needn't be nearer the real one than the gap without."], "structure": {"cell": {"a": 8.522, "c": 23.898}, "sites": [["Rb", "3a", 0, 0, 0], ["Rb", "9e", 0.5, 0, 0], ["Bi", "9d", 0.5, 0, 0.5], ["Sb", "3b", 0, 0, 0.5], ["Se", "6c", 0, 0, 0.2354], ["Se", "18h", 0.1642, 0.8358, 0.568]], "relaxed_in": "r²SCAN+rVV10", "starting_structure": "a calculated one from the Alexandria database"}, "values": {"filled_shells": {"Rb 4p": {"electrons_per_atom": 6.0, "centre_eV": -10.92, "lower_mark_eV": -11.2, "upper_mark_eV": -10.7}, "Bi 6s": {"electrons_per_atom": 2.0, "centre_eV": -10.0, "lower_mark_eV": -13.2, "upper_mark_eV": -3.3}, "Bi 6p": {"electrons_per_atom": 2.3, "centre_eV": null, "lower_mark_eV": null, "upper_mark_eV": -2.1}, "Sb 5s": {"electrons_per_atom": 2.0, "centre_eV": -7.76, "lower_mark_eV": -11.6, "upper_mark_eV": -0.2}, "Sb 5p": {"electrons_per_atom": 2.3, "centre_eV": null, "lower_mark_eV": null, "upper_mark_eV": -2.2}, "Se 4p": {"electrons_per_atom": 4.8, "centre_eV": -1.83, "lower_mark_eV": -4.2, "upper_mark_eV": -0.6}}, "shares_within_0.3_eV_of_the_valence_band_top_percent": {"Se 4p": 79, "Sb 5s": 16, "Bi 6s": 1, "the rest": 4}, "shares_within_0.3_eV_of_the_conduction_band_bottom_percent": {"Bi 6p": 47, "Sb 5p": 18, "Se 4p": 10, "the rest": 24}, "shares_of_the_highest_filled_state_percent": {"Se 4p": 79, "Sb 5s": 17, "the rest": 3}, "shares_of_the_lowest_empty_state_percent": {"Bi 6p": 49, "Sb 5p": 19, "Se 4p": 2, "the rest": 30}}, "ground_state": {"method": "r²SCAN+rVV10", "program": "our DFT code", "energy_above_hull_meV_per_atom": 12, "magnetic_order": "none"}, "notes_on_the_results": {"notes": ["Part of Bi 6p lies far down, among the s bands, which pull its lower mark down to −10.3 eV, and can pull its centre too, which comes out at −3.64 eV, so neither is given as a value.", "Part of Sb 5p lies far down, among the s bands, which pull its lower mark down to −9.9 eV, and can pull its centre too, which comes out at −3.67 eV, so neither is given as a value.", "The highest energy at which Rb 4p holds most of the states is −10.55 eV, and the next band begins 0.10 eV above that."]}, "run_times": {"this_property": ["Our DFT code, r²SCAN+rVV10 single point with density of states (16 atoms, 4×4×4 k-mesh, 8×8×8 k-mesh for the density of states): 36 s on 16 vCPUs (Intel Xeon)."]}}